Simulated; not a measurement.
{"formula": "Al2SnO4F2", "space_group": "Pnma", "property": "effective masses", "method": {"name": "r²SCAN without spin–orbit coupling or phonons, as the bare bands' conductivity masses, averaged over each edge's carriers at 300 K", "program": "The DFT code and BoltzTraP2 26.3.1", "known_error": "In our tests against HSE06 with spin–orbit coupling, r²SCAN's mean masses were 8% off for the electrons of 12 semiconductors and 13% off for the holes of nine, which were mostly too light."}, "notes": ["A carrier's mass is the harmonic mean over directions.", "The distance to the next band is the least at one k-point, among the states within 0.1 eV of the edge.", "The remaining notes are on the crystal's structure and ground state.", "The gap in r²SCAN is typically 20 to 30% too narrow, by our tests."], "structure": {"cell": {"a": 9.38, "b": 8.683, "c": 4.948}, "sites": [["Al", "8d", 0.1293, 0.0812, 0.0737], ["Sn", "4c", 0.4385, 0.25, 0.9156], ["O", "4c", 0.0401, 0.25, 0.2464], ["O", "4c", 0.2309, 0.25, 0.9363], ["O", "8d", 0.0089, 0.5708, 0.2042], ["F", "8d", 0.2464, 0.5492, 0.8643]], "relaxed_in": "r²SCAN", "starting_structure": "a calculated one from the Open Quantum Materials Database"}, "values": {"electron_mass_mₑ": 0.45, "electron_masses_by_direction_mₑ": {"along c": 0.4, "along a": 0.45, "along b": 0.5}, "electron_density_of_states_mass_mₑ": 0.44, "effective_density_of_conduction_states_at_300_K_per_cm3": 7.3e+18, "conduction_bottom_at": "Γ", "distance_to_the_next_conduction_band_eV": 1.32, "hole_mass_mₑ": 2.5, "hole_masses_by_direction_mₑ": {"along c": 1.1, "along b": 4.3, "along a": 12}, "hole_density_of_states_mass_mₑ": 3.5, "effective_density_of_valence_states_at_300_K_per_cm3": 1.6e+20, "valence_top_at": "Γ", "distance_to_the_next_valence_band_eV": 0.0}, "ground_state": {"method": "r²SCAN", "program": "dft", "energy_above_hull_meV_per_atom": 72, "magnetic_order": "none"}, "run_times": {"this_property": ["r²SCAN single point with band energies, 6 runs (36 atoms, 24 k-points): from 19 s (bands at 36 k-points) to 83 s (bands at 320 k-points) on 16 vCPUs, summing to 4.5 min.", "BoltzTraP2, band interpolation and Boltzmann transport (36 atoms, 7 bands, 408 irreducible k-points): 10 s on 4 vCPUs (Intel Xeon).", "Together these used 73 vCPU-minutes."]}}